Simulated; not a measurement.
{"guest": "B", "face": "hexagonal MoSi₂(10-11)", "about": "B on the face and between the atoms under it. That bears on whether it gathers at the face of a growing film of MoSi2, or is buried in it. The face was cut from the crystal with a = 4.61, c = 6.60 Å, with Si outermost.", "coverage": "1 B atom in the cell, or 1.4 on each nm²", "method": "Plane-wave PAW DFT in VASP 6.6.1, with its usual datasets at 450 eV. rev-vdW-DF2 made the structures, from the proposals of the learned potential PET-MAD. RPBE, BEEF-vdW and r²SCAN+rVV10 are single points on those, with all lengths scaled to each one's own lattice. The face is an ideal one, in a small cell with no other defect, and energies are electronic unless they say otherwise. The slab is Mo18Si40, 10.2 Å thick with its lowest 18 atoms held, in a cell of 0.71 nm² by 23.8 Å. Its k-mesh is 3×3 for structures and 4×4 shifted for energies, which are extrapolated from a Gaussian smearing of 0.2 eV, and have a dipole correction. The slab's runs have no spin, and each state was tested for a magnet from one start in rev-vdW-DF2. Against rev-vdW-DF2's, lengths are +0.5% in RPBE, +0.0% in BEEF-vdW, -0.5% in r²SCAN+rVV10. A depth is measured from the surface that a ball of radius 4 Å traces as it rolls over the film's nuclei. An atom is on the face where that is negative, shallow down to 2.15 Å, and deep from there to 4.3 Å.", "search": "PET-MAD relaxed 224 starts of the atom, on the face and under it, and found 28 minima that leave the other atoms on their sites. DFT relaxed the lowest few of each zone. A zone's state is the lowest that ended there. Any structure in which whole planes of the film had slid was set aside, even if lower, since these values are for the unfaulted film. PET-MAD then tried 96 bands between near minima, and 48 pushes of the atom. A top is the highest saddle that DFT converged on the lowest route that was found between two states, and was followed down on both sides. A route may begin at any site on the face whose depth is less than −0.8 Å, since moves along the face are taken to be easier. A lower state or route may exist, and a hop this near the face needn't have the bulk's barrier.", "known_errors": ["Our check against measurements, mostly quoted ones, had only lone atoms in pure metals, with no halogen and only two on a lattice site. It added the interstitials' zero-point energies. For the deepest H's energy against the enthalpy of solution in the bulk, in 14 cases (H), rev-vdW-DF2 was off by a mean 0.11 eV (24% of their mean size), and by 21% in the changes between them, which met our mark. The first figure is 42% in RPBE, 52% in BEEF-vdW and 23% in r²SCAN+rVV10. For the face's state against the deepest, beside the enthalpy of segregation, in 15 cases (C, S, Si and H), rev-vdW-DF2 was off by a mean 0.29 eV (23% of their mean size), and by 56% in the changes between them, which missed our mark. The first figure is 25% in RPBE, 25% in BEEF-vdW and 30% in r²SCAN+rVV10. Those on a lattice site were off by 0.70 eV (50%) and 0.75 eV (79%), against measurements that we had marked beforehand as weak.", "For the barriers against measured ones, most of which are of diffusion in the bulk and were set beside the inner hop's, in 15 cases (C, H, N and O), rev-vdW-DF2 was off by a mean 0.24 eV (18% of their mean size), and by 34% in the changes between them, which missed our mark. The first figure is 17% in RPBE, 19% in BEEF-vdW and 19% in r²SCAN+rVV10.", "In random samples, the differences between a case's states and tops moved by a mean 0.01 eV (1% of their mean size) and at most 0.10 eV, in 174 cases, with two more k-points each way in rev-vdW-DF2. Lone atoms' formation energies then moved by a mean 0.01 eV (1% of their mean size) and at most 0.14 eV, in 171 cases. The Bader charges' grid wasn't tested.", "Our DFT code, a second code with its own datasets, differed on the energies between states and tops by a mean 0.02 eV (1% of their mean size) and at most 0.14 eV, in 122 cases, and in r²SCAN+rVV10 by a mean 0.02 eV (1% of their mean size) and at most 0.15 eV, in 122 cases. It didn't repeat the formation energies.", "On lattice sites, a larger slab moved those differences in rev-vdW-DF2 by a mean 0.11 eV (13% of their mean size) and at most 0.53 eV, in 18 cases, and the formation energies by a mean 0.09 eV (5% of their mean size) and at most 0.59 eV, in 20 cases.", "Between the atoms, a larger slab moved those differences in rev-vdW-DF2 by a mean 0.08 eV (4% of their mean size) and at most 0.37 eV, in 9 cases, and the formation energies by a mean 0.05 eV (4% of their mean size) and at most 0.20 eV, in 9 cases.", "With three times the starts, on the same potential, 1 of 119 states and 1 of 15 tops were new or over 0.05 eV lower."], "states": {"on the face": {"formation_energy_eV": {"from": "BH3 less 3/2 H2, in the gas", "rev-vdW-DF2": -0.88, "RPBE": -0.66, "BEEF-vdW": -0.76, "r²SCAN+rVV10": -0.92, "range": "0.26 eV, 32% of their mean size", "signs": "agree"}, "in_rev-vdW-DF2": {"depth_Å": -0.83, "height_over_the_clean_face's_outermost_atoms_Å": 0.02, "nearest_neighbours_Å": {"Si": [1.93, 1.96, 1.98], "Mo": [2.31]}, "bader_charge_e": -1.68, "largest_move_of_a_film_atom_Å": 0.62, "strain_energy_of_the_film_without_its_guests_on_the_structures_mesh_eV": 0.75, "wavenumbers_cm-1": "356 590 768", "it_and_its_neighbours_Å": "B 0.00 0.00 0.02; Si 1.08 1.60 0.05; Si -0.68 -1.60 -0.91; Si -1.87 0.63 -0.02; Mo 1.86 -0.68 -1.18"}}, "shallow": {"formation_energy_eV": {"from": "BH3 less 3/2 H2, in the gas", "rev-vdW-DF2": -0.45, "RPBE": -0.19, "BEEF-vdW": -0.3, "r²SCAN+rVV10": -0.44, "range": "0.26 eV, 75% of their mean size", "signs": "agree"}, "energy_over_that_on_the_face_eV": {"rev-vdW-DF2": 0.43, "RPBE": 0.47, "BEEF-vdW": 0.45, "r²SCAN+rVV10": 0.48, "range": "0.05 eV, 11% of their mean size", "signs": "agree"}, "in_rev-vdW-DF2": {"depth_Å": 0.4, "height_over_the_clean_face's_outermost_atoms_Å": -1.09, "nearest_neighbours_Å": {"Si": [1.97, 2.03, 2.05, 2.09]}, "bader_charge_e": -1.68, "largest_move_of_a_film_atom_Å": 0.48, "strain_energy_of_the_film_without_its_guests_on_the_structures_mesh_eV": 1.21, "wavenumbers_cm-1": "449 531 656", "it_and_its_neighbours_Å": "B 0.00 0.00 -1.09; Si -0.35 -0.14 -3.03; Si 1.11 -1.11 0.18; Si 0.89 1.79 -0.66; Si -1.93 -0.46 -0.43"}}, "deep": {"formation_energy_eV": {"from": "BH3 less 3/2 H2, in the gas", "rev-vdW-DF2": 0.29, "RPBE": 0.54, "BEEF-vdW": 0.44, "r²SCAN+rVV10": 0.32, "range": "0.25 eV, 63% of their mean size", "signs": "agree"}, "energy_over_that_on_the_face_eV": {"rev-vdW-DF2": 1.17, "RPBE": 1.2, "BEEF-vdW": 1.2, "r²SCAN+rVV10": 1.25, "range": "0.08 eV, 7% of their mean size", "signs": "agree"}, "in_rev-vdW-DF2": {"depth_Å": 2.57, "height_over_the_clean_face's_outermost_atoms_Å": -3.37, "nearest_neighbours_Å": {"Si": [1.98, 2.0, 2.02, 2.05], "Mo": [2.42]}, "bader_charge_e": -1.8, "largest_move_of_a_film_atom_Å": 0.4, "strain_energy_of_the_film_without_its_guests_on_the_structures_mesh_eV": 1.9, "wavenumbers_cm-1": "532 576 690", "it_and_its_neighbours_Å": "B 0.00 0.00 -3.37; Si -0.99 1.00 -4.77; Si 1.84 -0.77 -3.40; Si -1.15 -1.66 -3.32; Si 0.24 1.36 -1.84; Mo 0.19 -1.12 -1.23"}}}, "barriers": {"rates": "By transition-state theory for one atom, at kT/h over the highest in free energy of the top and the two states, with no tunnelling or count of equivalent paths. Only that atom vibrates, harmonically and as in rev-vdW-DF2, with modes under 50 cm⁻¹ raised to that. At a top it has the two modes across its own motion.", "°C": [200, 300, 400], "from the face to the shallow state": {"route": "PET-MAD's route has 3 saddles, of which DFT tried the highest 3. DFT tried the tops of 3 routes.", "inward": {"barrier_eV": {"rev-vdW-DF2": 1.19, "RPBE": 1.22, "BEEF-vdW": 1.22, "r²SCAN+rVV10": 1.31, "range": "0.12 eV, 10% of their mean size"}, "rev-vdW-DF2_zero_point_change_to_the_top_eV": -0.04, "rev-vdW-DF2_prefactor_at_300_°C_per_s": "8.9e+12", "log10_rate_constant_per_s": {"rev-vdW-DF2": [0.7, 2.8, 4.4], "RPBE": [0.3, 2.5, 4.1], "BEEF-vdW": [0.3, 2.6, 4.2], "r²SCAN+rVV10": [-0.6, 1.8, 3.5], "range": [1.3, 1.0, 0.9]}}, "outward": {"no_single_barrier_or_rate": "In rev-vdW-DF2 on the structures' mesh, the route passes a minimum 0.33 eV under this state, at a depth of -0.7 Å, from which it has to climb 1.04 eV. That minimum would hold the atom, and the top's height wouldn't give the time that this way takes.", "top_over_this_state_eV": {"rev-vdW-DF2": 0.76, "RPBE": 0.75, "BEEF-vdW": 0.76, "r²SCAN+rVV10": 0.83, "range": "0.08 eV, 10% of their mean size"}}, "top_in_rev-vdW-DF2": {"depth_Å": 0.56, "height_over_the_clean_face's_outermost_atoms_Å": -1.05, "nearest_neighbours_Å": {"Si": [1.93, 2.08, 2.31], "Mo": [2.17]}, "bader_charge_e": -1.09, "largest_move_of_a_film_atom_Å": 1.28, "strain_energy_of_the_film_without_its_guests_on_the_structures_mesh_eV": 1.39, "wavenumbers_cm-1": "381 747", "it_and_its_neighbours_Å": "B 0.00 0.00 -1.05; Si -0.35 1.67 -0.14; Si -0.22 -1.74 0.06; Mo 1.04 -1.36 -2.38; Si -1.40 -0.80 -2.70"}, "minima_on_its_two_sides_in_rev-vdW-DF2": {"outer": {"is": "on the face", "depth_Å": -0.74, "eV_against_the_top_on_the_structures_mesh": -1.08}, "inner": {"is": "shallow", "depth_Å": 1.64, "eV_against_the_top_on_the_structures_mesh": -0.61}}}, "from the shallow state to the deep state": {"route": "PET-MAD's route has 11 saddles, of which DFT tried the highest 4. DFT tried the tops of 3 routes.", "inward": {"no_single_barrier_or_rate": "In rev-vdW-DF2 on the structures' mesh, the route passes a minimum 0.32 eV under this state, at a depth of -0.7 Å, from which it has to climb 1.53 eV. That minimum would hold the atom, and the top's height wouldn't give the time that this way takes.", "top_over_this_state_eV": {"rev-vdW-DF2": 1.22, "RPBE": 1.26, "BEEF-vdW": 1.41, "r²SCAN+rVV10": 1.45, "range": "0.23 eV, 17% of their mean size"}}, "outward": {"no_single_barrier_or_rate": "On PET-MAD the route passes a minimum 1.1 eV under this state, at a depth of -0.7 Å, from which it has to climb 0.8 eV. If it is that deep, it would hold the atom, and the top's height wouldn't give the time that this way takes.", "top_over_this_state_eV": {"rev-vdW-DF2": 0.48, "RPBE": 0.53, "BEEF-vdW": 0.66, "r²SCAN+rVV10": 0.68, "range": "0.20 eV, 34% of their mean size"}}, "top_in_rev-vdW-DF2": {"depth_Å": 0.01, "height_over_the_clean_face's_outermost_atoms_Å": -0.89, "nearest_neighbours_Å": {"Si": [1.99, 2.03], "Mo": [2.2, 2.23, 2.39]}, "bader_charge_e": -1.09, "largest_move_of_a_film_atom_Å": 1.87, "strain_energy_of_the_film_without_its_guests_on_the_structures_mesh_eV": 2.75, "wavenumbers_cm-1": "554 559", "it_and_its_neighbours_Å": "B 0.00 0.00 -0.89; Si -0.90 -1.15 0.46; Si 2.03 -0.06 -0.93; Mo -1.61 -0.59 -2.26; Mo -0.43 2.17 -1.19; Mo 0.84 -2.23 -1.12"}, "minima_on_its_two_sides_in_rev-vdW-DF2": {"outer": {"is": "with one of the film's atoms moved by over 1.5 Å", "depth_Å": -0.4, "eV_against_the_top_on_the_structures_mesh": -0.39}, "inner": {"is": "with one of the film's atoms moved by over 1.5 Å", "depth_Å": 1.16, "eV_against_the_top_on_the_structures_mesh": -0.49}}}}, "run_times": ["rev-vdW-DF2 single points on a crystal at several volumes in VASP (9 atoms): 502 s on 16 vCPUs (Intel Xeon).", "RPBE single points on a crystal at several volumes in VASP (9 atoms): 166 s on 16 vCPUs (Intel Xeon).", "BEEF-vdW single points on a crystal at several volumes in VASP (9 atoms): 733 s on 16 vCPUs (AMD EPYC).", "r²SCAN+rVV10 single points on a crystal at several volumes in VASP (9 atoms): 584 s on 16 vCPUs (AMD EPYC).", "a search with the learned potential PET-MAD, 6 runs (58 to 59 atoms): 21 to 5,053 s each on 16 vCPUs (AMD EPYC, Intel Xeon).", "rev-vdW-DF2 relaxation of a slab in VASP, with the learned potential PET-MAD choosing the steps, 14 runs (58 to 59 atoms): 477 to 1,510 s each on 16 vCPUs (AMD EPYC, Intel Xeon).", "rev-vdW-DF2 single point on a slab in VASP, with Bader's charges by critic2, 8 runs (58 to 59 atoms): 330 to 536 s each on 16 vCPUs (AMD EPYC, Intel Xeon).", "RPBE, BEEF-vdW and r²SCAN+rVV10 single points on a slab in VASP, 6 runs (58 to 59 atoms): 1,425 to 2,633 s each on 16 vCPUs (AMD EPYC, Intel Xeon).", "rev-vdW-DF2 test for spin in VASP (58 atoms): 1,044 s on 16 vCPUs (AMD EPYC).", "rev-vdW-DF2 test for spin, force constants of a guest, and single point without it in VASP, 6 runs (59 atoms): 1,194 to 3,298 s each on 16 vCPUs (AMD EPYC, Intel Xeon).", "rev-vdW-DF2 search for a saddle in VASP, with the learned potential PET-MAD choosing the steps, 13 runs (59 atoms): 988 to 2,754 s each on 16 vCPUs (AMD EPYC, Intel Xeon).", "rev-vdW-DF2 band between two minima in VASP, with the learned potential PET-MAD choosing the steps, 2 runs (59 atoms): 4,308 to 7,279 s each on 32 vCPUs (AMD EPYC).", "rev-vdW-DF2 relaxations from a saddle's two sides in VASP, with the learned potential PET-MAD choosing the steps, 2 runs (59 atoms): 2,242 to 3,006 s each on 16 vCPUs (AMD EPYC).", "rev-vdW-DF2 relaxation of a molecule, and its single points in four functionals, in VASP, 2 runs (2 to 4 atoms): 132 to 462 s each on 16 vCPUs (AMD EPYC)."]}